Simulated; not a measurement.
{"formula": "TaI2Cl3", "space_group": "P-1", "property": "point defect", "of": {"defect": "interstitial H"}, "method": {"name": "HSE06 supercell at one k-point, with the atoms held where r²SCAN+rVV10 left them after a search in PBEsol, and corrected for its size", "program": "VASP 6.6.1, with our DFT code for the band gap and the permittivities, and pydefect 0.10.1 for the correction"}, "notes": ["Charges from +1 to −1 were calculated, in a supercell of 48 atoms whose images lie 12.0 Å apart. There, at one mean-value k-point, away from Γ, VASP relaxed twelve defect structures with PBEsol, and then, with r²SCAN+rVV10, the best at each charge that the defect held. A relaxation stops, often at its first step in the second functional, once it is predicted to gain under 4 meV more in the first or 8 meV in the second, and that gain is counted. One that runs out of steps may have up to 50 meV left. The size correction (after Kumagai and Oba) uses a static permittivity of 4.9 to 8.1 by axis.", "Only its likeliest places were calculated, so a lower one may have been missed. Only the nearest neighbours are listed, so longer bonds may be left out.", "The remaining notes are on the crystal's structure and ground state.", "With spin–orbit coupling a gap in r²SCAN+rVV10 is usually too narrow, so it needn't be nearer the real one than the gap without."], "caution": "Some of these results are doubtful; see the notes after them.", "structure": {"cell": {"a": 6.223, "b": 6.971, "c": 10.429, "alpha": 109.41, "beta": 91.84, "gamma": 112.48}, "sites": [["Ta", "2i", 0.1092, 0.2384, 0.2195], ["I", "2i", 0.2911, 0.1741, 0.9622], ["I", "2i", 0.4962, 0.6072, 0.3456], ["Cl", "2i", 0.0983, 0.783, 0.6057], ["Cl", "2i", 0.0779, 0.5803, 0.8567], ["Cl", "2i", 0.2706, 0.0045, 0.2522]], "relaxed_in": "r²SCAN+rVV10", "starting_structure": "a calculated one from the Open Quantum Materials Database"}, "values": {"host_band_gap_eV": 2.44, "stable_charges": [1, 0, -1], "transition_levels": [{"charges": "+1/0", "above_valence_band_eV": 1.68, "below_conduction_band_eV": 0.77}, {"charges": "0/-1", "above_valence_band_eV": 2.09, "below_conduction_band_eV": 0.35}]}, "ground_state": {"method": "r²SCAN+rVV10", "program": "our DFT code", "energy_above_hull_meV_per_atom": 15, "magnetic_order": "none"}, "notes_on_the_results": {"notes": ["VASP then ran HSE06 on three of the defect's structures and on the perfect cell, with the atoms held. Those are the states that were stable in r²SCAN or might become so, and the hybrid hasn't tested any other charge. The valence-band top is the perfect cell's highest level, moved by r²SCAN's step from its k-point to the true top, and the gap of 2.4 eV is HSE06's by our DFT code. These values leave out spin–orbit coupling, which narrows the ground state's gap by 0.23 eV.", "As the Fermi level rises through the gap, the defect's charge goes from +1 to 0, then −1. (+1/0) lies 1.68 eV above the valence-band top and 0.77 eV below the conduction-band bottom. (0/−1) lies 2.09 eV above the valence-band top and 0.35 eV below the conduction-band bottom.", "Counting from the valence-band top, the study from r²SCAN+rVV10's energies, in the same gap, has (+1/0) at 1.46 eV; (0/−1) unsettled at 2.14 eV. That study's energy at a charge of 0 isn't plain r²SCAN's, whose self-interaction tends to spread a carrier. The trapped electron's energy is taken from its orbital, as calculated in the same structure without that carrier.", "At a charge of +1, it has 1 Cl at 1.36 Å. At a charge of 0, with one unpaired electron and 83% of the atoms' spin on one Ta, it has 1 I at 1.65 Å. At a charge of −1, it has 2 Ta at 1.83 Å.", "With self-interaction taken out, the study in r²SCAN traps an electron 0.98 eV from the conduction-band bottom, at a charge of 0. Methods can differ by half an eV or more on such a carrier, even on one structure.", "HSE06 often makes so wide a gap too narrow, by a few tenths of an eV or, in the widest, by over 2 eV, so levels may lie further from one edge or both than is given, and one just inside the true gap may be missed.", "The remaining notes are on the crystal's structure and ground state.", "The crystal's relaxation moved far from the starting structure.", "In our tests on crystals of molecules, so narrow a gap in r²SCAN+rVV10 was typically 25 to 40% narrower than HSE06's."], "on_the_method": {"known_error": "This sort of defect wasn't checked systematically, but donors' levels deeper than 0.1 eV were 0.3 eV from measured ones on average, and anion vacancies' 0.5 eV."}}, "run_times": {"this_property": ["Our DFT code, r²SCAN single point (12 atoms, 24 k-points): 11 s on 4 vCPUs (Intel Xeon).", "Our DFT code, r²SCAN single point (12 atoms, 120 k-points): 15 s on 16 vCPUs (Intel Xeon).", "Our DFT code, r²SCAN single point with band energies, 2 runs (12 atoms, 24 k-points): 10 s (bands at 38 k-points) and 11 s (bands at 77 k-points) on 16 vCPUs (Intel Xeon).", "Our DFT code, r²SCAN single point with band energies, 2 runs (12 atoms): 17 s (24 k-points, bands at 15 k-points) and 36 s (60 k-points, bands at 4 k-points) on 4 vCPUs (Intel Xeon).", "Our DFT code, HSE06 single point with band energies (12 atoms, 24 k-points, bands at 3 k-points): 4.4 min on 16 vCPUs (Intel Xeon).", "Our DFT code, r²SCAN DFPT Γ-point phonons, permittivity and Born charges with their ground state (12 atoms, 48 k-points, further k-points of its own for the field's response): 78 s on 16 vCPUs (Intel Xeon).", "pydefect, finite-size charge corrections, 22 runs: 2 to 3 s each on 4 vCPUs, summing to 48 s.", "Its runs, timed or not, include those on the perfect crystal, and the semilocal search for the defect's structures."]}}